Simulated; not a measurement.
{"formula": "K3RuCl2F6", "space_group": "P-3m1", "property": "band gap", "method": {"name": "HSE06, without phonons or spin–orbit coupling", "program": "dft", "known_error": "In our one test on a magnet of a 4d or 5d metal HSE06's gap was about 2 eV wider than the measured one, and in 44 magnetic insulators of 3d metals it missed by 0.7 eV on average."}, "notes": ["Whether the gap is direct is judged in the zone of the magnetic cell, which is twice as large as the crystal's primitive cell and folds its bands.", "The remaining notes are on the crystal's structure and ground state.", "r²SCAN can choose the wrong magnetic order, or give one to a crystal that really has none."], "caution": "The crystal's structure or ground state is in some doubt; see the notes after the results.", "values": {"band_gap_eV": 2.09, "gap_type": "direct", "least_direct_gap_eV": 2.09}, "structure": {"cell": {"a": 7.902, "c": 4.368}, "sites": [["K", "3e", 0.5, 0, 0], ["Ru", "1b", 0, 0, 0.5], ["Cl", "2d", "1/3", "2/3", 0.479], ["F", "6i", 0.113, 0.887, 0.7411]], "relaxed_in": "r²SCAN", "starting_structure": "a calculated one from the Alexandria database"}, "ground_state": {"method": "r²SCAN", "program": "dft", "energy_above_hull_meV_per_atom": 33, "band_gap_eV": 1.3, "magnetic_order": "antiferromagnetic"}, "notes_on_the_results": {"notes": ["The remaining notes are on the crystal's structure and ground state.", "The crystal's relaxation began in space group C2/m with 12 atoms in the primitive cell, and ended within 0.03 Å of the higher symmetry of space group P-3m1.", "The ground state leaves out spin–orbit coupling, which is strong on Ru, and can change or remove the moments, and with them the order and any gap."]}, "run_times": {"this_property": ["HSE06 single point with band energies (24 atoms, 16 k-points, bands at 5 k-points, spin-polarised): 93 s on 16 vCPUs (Intel Xeon)."]}}